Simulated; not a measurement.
{"formula": "NbRu2P12", "space_group": "C2/c", "property": "relaxed structure and formation energy", "method": {"name": "r²SCAN", "program": "dft", "known_error": "On compounds other than oxides and halides in our tests, it missed measured formation enthalpies by 0.06 eV per atom and volumes by 1.6% on average. Its competing phases and elements may have used any of our builds. Put on one zero, their energies agreed within 0.13 meV per atom in nine of ten, but about one magnetic run in fifty ended in another state."}, "notes": ["A learned potential took the relaxation's first steps, and DFT finished it. No distortion of lower symmetry was looked for, except any that an order of spins or orbitals brings, so the crystal may be unstable against one.", "The hull is built from a list of measured and predicted phases of these elements, in the same method. Most of those were relaxed by a learned potential and then loosely by DFT, which in a few left the potential's cell as it was.", "In our tests the cohesive energies of 22 transition metals missed by 0.4 eV per atom on average, and a compound carries its elements' errors in proportion.", "The states at the Fermi level are averaged over about 0.1 eV.", "A label such as P1 counts that element's sites, in the structure's order.", "The formation energy is relative to bcc Nb, hcp Ru and black P (measured enthalpies usually start from red P or else from white P, which lies higher).", "Our list of phases has no other structure of this formula, so none was compared."], "structure": {"cell": {"a": 16.417, "b": 5.853, "c": 10.824, "beta": 115.88}, "sites": [["Nb", "4e", 0, 0.1948, 0.25], ["Ru", "8f", 0.1792, 0.3101, 0.0467], ["P", "8f", 0.0275, 0.4571, 0.9236], ["P", "8f", 0.0619, 0.1459, 0.6651], ["P", "8f", 0.1138, 0.0637, 0.5033], ["P", "8f", 0.152, 0.3209, 0.2455], ["P", "8f", 0.1753, 0.3281, 0.8289], ["P", "8f", 0.2275, 0.3108, 0.5755]], "relaxed_in": "r²SCAN", "before_relaxation": {"source": "a guess, made by putting other elements into another crystal's structure, and relaxing or resizing it with learned potentials", "space_group": "C2/c", "cell": {"a": 16.339, "b": 5.885, "c": 10.817, "beta": 115.45}, "sites": [["Nb", "4e", 0, 0.1929, 0.25], ["Ru", "8f", 0.1804, 0.3099, 0.046], ["P", "8f", 0.0275, 0.4564, 0.9244], ["P", "8f", 0.0614, 0.147, 0.6649], ["P", "8f", 0.1144, 0.0654, 0.5055], ["P", "8f", 0.1527, 0.3235, 0.2461], ["P", "8f", 0.1737, 0.3274, 0.8276], ["P", "8f", 0.2283, 0.3112, 0.5759]]}}, "values": {"formation_energy_eV_per_atom": -0.484, "energy_above_hull_meV_per_atom": 23, "cohesive_energy_eV_per_atom": 4.46, "band_gap_eV": 0.0, "states_at_fermi_level_per_eV_per_atom": 0.22, "unenhanced_sommerfeld_coefficient_mJ_per_K2_per_mol_of_atoms": 0.52, "density_g_per_cm3": 4.73, "volume_Å3_per_atom": 15.6, "magnetic_order": "none", "dimensions_of_bonding": 3, "is_polar": false, "nearest_neighbours_Å": {"P–P": 2.19, "Ru–P": 2.32, "Nb–P": 2.58}, "neighbours": {"Nb": "8 P (2 at 2.58, 2 at 2.62 and 4 at 2.67 Å) [NbP₈ square antiprism]", "Ru": "6 P at 2.32 to 2.41 Å and 1 Ru at 3.00 Å [RuP₆ octahedron, angles 82 to 100°]", "P1, P3 and P4": "2 P at 2.21 to 2.31 Å, 1 Ru at 2.38 to 2.41 Å and 1 Nb at 2.62 to 2.67 Å", "P2": "3 P (1 at 2.21, 1 at 2.27 and 1 at 2.31 Å) and 1 Nb at 2.58 Å", "P5": "2 P at 2.21 Å and 2 Ru at 2.32 and 2.33 Å", "P6": "3 P (1 at 2.19 and 2 at 2.22 Å) and 1 Ru at 2.33 Å"}, "lowest_mixture_of_other_formulas": [{"formula": "RuP4", "space_group": "P-1", "share_of_atoms": 0.667, "formation_energy_eV_per_atom": -0.53, "structure_is_from": "the Materials Project"}, {"formula": "NbP2", "space_group": "C2/m", "share_of_atoms": 0.2, "formation_energy_eV_per_atom": -0.771, "structure_is_from": "the Materials Project"}, {"formula": "P", "share_of_atoms": 0.133}], "energy_above_that_mixture_meV_per_atom": 23}, "notes_on_the_results": {"notes": ["Through its 8 P, Nb shares corners with 6 Ru. Through its 6 P, Ru shares an edge with 1 Ru, and corners with 3 Nb.", "The relaxed crystal is itself among the listed phases, one built by analogy with a form of NbMn₂P₁₂.", "No lower state came from starting with parallel or opposed spins."]}, "run_times": {"relaxation_and_ground_state": ["The learned potential PET-MAD, first guess at the structure, which DFT may not use (30 atoms): 14 s on 4 vCPUs (AMD EPYC).", "r²SCAN single point, 12 runs: from 9 s (30 atoms, 72 k-points, light settings) to 53 s (60 atoms, 36 k-points, spin-polarised, light settings) on 16 vCPUs (AMD EPYC), summing to 4.3 min.", "r²SCAN relaxation (30 atoms, 100 k-points, 6 steps): 26 s on 16 vCPUs (AMD EPYC).", "r²SCAN single point with band energies (30 atoms, 108 k-points, bands at 156 k-points): 27 s on 16 vCPUs (AMD EPYC).", "Together these used 84 vCPU-minutes."]}}